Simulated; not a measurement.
{"formula": "Zn2VN3", "space_group": "Cmc2_1", "property": "electric field gradients and quadrupole couplings", "method": {"name": "r²SCAN", "program": "dft", "known_error": "In our tests on 74 crystals, 83 quadrupole couplings of various elements lay typically 10% from the measured ones, and within 25% four times in five, though small ones can be far off."}, "notes": ["The gradients are for atoms at rest. Vzz is the tensor's principal value of largest size. A coupling is the size of eQVzz/h, for the isotope's tabulated quadrupole moment Q (Stone, IAEA, INDC(NDS)-0833, 2021). A site's number counts its element's sites in the structure's order.", "The remaining notes are on the crystal's structure and ground state.", "The gap in r²SCAN is typically 20 to 30% too narrow, by our tests."], "caution": "Some of these results are doubtful; see the notes after them.", "values": {"sites": {"Zn": {"Vzz_1e21_V_per_m2": 1.95, "asymmetry": 0.57, "isotope": "67Zn", "quadrupole_coupling_size_MHz": 5.74, "highest_NQR_line_MHz": 1.63}, "V": {"Vzz_1e21_V_per_m2": -2.81, "asymmetry": 0.1, "Vzz_axis": "along a", "isotope": "51V", "quadrupole_coupling_size_MHz": 3.54, "highest_NQR_line_MHz": 0.757}, "N1": {"Vzz_1e21_V_per_m2": -0.84, "asymmetry": 0.84, "isotope": "14N", "quadrupole_coupling_size_MHz": 0.417, "highest_NQR_line_MHz": 0.4}, "N2": {"Vzz_1e21_V_per_m2": -1.55, "asymmetry": 0.41, "isotope": "14N", "quadrupole_coupling_size_MHz": 0.765, "highest_NQR_line_MHz": 0.653}}}, "structure": {"cell": {"a": 9.475, "b": 5.555, "c": 5.225}, "sites": [["Zn", "8b", 0.1665, 0.1642, 0], ["V", "4a", 0, 0.337, 0.4885], ["N", "4a", 0, 0.3548, 0.8453], ["N", "8b", 0.1524, 0.1803, 0.3869]], "relaxed_in": "r²SCAN", "starting_structure": "a calculated one from the Materials Project"}, "ground_state": {"method": "r²SCAN", "program": "dft", "energy_above_hull_meV_per_atom": 0, "magnetic_order": "none"}, "notes_on_the_results": {"notes": ["By Löwdin's projections, V's d orbitals hold 3.46 electrons, and dxy + dx²−y² − (dxz + dyz)/2 − dz² is −0.16, with z along the axis of Vzz. These counts move charge from anions to cations, so they compare only between sites with like neighbours, and to about 0.03 electron. A positive imbalance makes Vzz more positive, but uneven p orbitals, which aren't counted, often outweigh it.", "Where the asymmetry is near 1, Vzz's sign and axis say little."]}, "run_times": {"this_property": ["r²SCAN single point with electric field gradients (12 atoms, 288 k-points): 21 s on 4 vCPUs (AMD EPYC).", "r²SCAN single point (12 atoms, 288 k-points): 19 s on 4 vCPUs (AMD EPYC).", "Together these used 2.7 vCPU-minutes."]}}